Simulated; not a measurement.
{"formula": "Zr6Co7Al16", "space_group": "Fm-3m", "property": "magnetic moments under pressure", "method": {"name": "r²SCAN, from cells of slightly less and more volume with the shape and atoms relaxed, at 0 K", "program": "dft", "known_error": "In our tests of r²SCAN on three strongly magnetic metals, the net moment's fall with pressure was within 12% of the measured one in two of them, but three times too small in YFe₂, and in 29 crystals whose d ln m/d ln V was 1 or more, another meta-GGA found no magnetic order in half, and typically differed by a factor of two in the rest."}, "notes": ["The remaining notes are on the crystal's structure and ground state.", "r²SCAN puts the magnetic metals Cr, Fe and Co too low in energy beside many of their compounds, so one that has been made can seem unstable, most of all where that element is among its competing phases.", "r²SCAN can give a metal moments that are too large, or that the real one lacks, and can choose the wrong order."], "values": {"log_moment_slope_with_log_volume": 2.76, "hydrostatic_bulk_modulus_GPa": 137}, "structure": {"cell": {"a": 12.005}, "sites": [["Zr", "24e", 0.3009, 0, 0], ["Co", "4a", 0, 0, 0], ["Co", "24d", 0, 0.25, 0.25], ["Al", "32f", 0.1184, 0.1184, 0.1184], ["Al", "32f", 0.3332, 0.3332, 0.3332]], "relaxed_in": "r²SCAN", "starting_structure": "a calculated one from the Materials Project"}, "ground_state": {"method": "r²SCAN", "program": "dft", "energy_above_hull_meV_per_atom": 4, "magnetic_order": "ferrimagnetic"}, "notes_on_the_results": {"notes": ["With 2% less and more volume (steps of 0.02 in ln V), and the shape and atoms relaxed, in the same magnetic order, the pressure changes by +2.85 and −2.63 GPa, which is a bulk modulus of 137 GPa.", "The integral of the spin density's size, which is 0.34 μB per atom, changes by −5.76% when squeezed and by +5.28% when stretched, so d ln m/d ln V is 2.76. The net moment changes by −0.288 and +0.233 μB per formula unit."]}, "run_times": {"this_property": ["r²SCAN relaxation in a fixed cell, 3 runs (29 atoms, 6×6×6 k-mesh, spin-polarised, 3 steps): 27 to 37 s each on 16 vCPUs (AMD EPYC), summing to 93 s."]}}